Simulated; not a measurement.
{"formula": "LaPd2As2", "space_group": "P4/nmm", "property": "electric field gradients and quadrupole couplings", "method": {"name": "r²SCAN", "program": "dft", "known_error": "In our tests on 74 crystals, 83 quadrupole couplings of various elements lay typically 10% from the measured ones, and within 25% four times in five, though small ones can be far off."}, "notes": ["The gradients are for atoms at rest. Vzz is the tensor's principal value of largest size. A coupling is the size of eQVzz/h, for the isotope's tabulated quadrupole moment Q (Stone, IAEA, INDC(NDS)-0833, 2021). A site's number counts its element's sites in the structure's order."], "caution": "Some of these results are doubtful; see the notes after them.", "values": {"sites": {"La": {"Vzz_1e21_V_per_m2": -1.4, "asymmetry": 0.0, "isotope": "139La", "quadrupole_coupling_size_MHz": 6.98, "highest_NQR_line_MHz": 1.49}, "Pd1": {"Vzz_1e21_V_per_m2": null}, "Pd2": {"Vzz_1e21_V_per_m2": null}, "As1": {"Vzz_1e21_V_per_m2": -10.5, "asymmetry": 0.0, "Vzz_axis": "along c", "isotope": "75As", "quadrupole_coupling_size_MHz": 79.0, "highest_NQR_line_MHz": 39.5}, "As2": {"Vzz_1e21_V_per_m2": 1.84, "asymmetry": 0.0, "Vzz_axis": "along c (towards a neighbouring Pd)", "isotope": "75As", "quadrupole_coupling_size_MHz": 13.9, "highest_NQR_line_MHz": 6.93}}}, "structure": {"origin_choice": 2, "cell": {"a": 4.472, "c": 9.851}, "sites": [["La", "2c", 0.25, 0.25, 0.2501], ["Pd", "2a", 0.75, 0.25, 0], ["Pd", "2c", 0.25, 0.25, 0.6166], ["As", "2b", 0.75, 0.25, 0.5], ["As", "2c", 0.25, 0.25, 0.8686]], "relaxed_in": "r²SCAN", "starting_structure": "a calculated one from the Alexandria database"}, "ground_state": {"method": "r²SCAN", "program": "dft", "energy_above_hull_meV_per_atom": 0, "magnetic_order": "none"}, "notes_on_the_results": {"notes": ["In 10²¹ V/m², Vzz comes out as +1.28 (asymmetry 0.00) at Pd1 and −1.56 (asymmetry 0.00) at Pd2. That isn't given as a value, since it's what is left of large parts that cancel, on which our codes have disagreed.", "By Löwdin's projections, As1's p orbital along the axis of Vzz holds 1.30 electrons, and the two across it 1.13 each on average; As2's p orbital along the axis of Vzz holds 1.23 electrons, and the two across it 1.26 each on average. These counts move charge from anions to cations, so they compare only between sites with like neighbours, and to about 0.03 electron. In our tests an imbalance of under 0.2 electron followed the gradient poorly.", "At La, a coarser mesh of k-points may change the gradient by up to a quarter, or by 0.04 × 10²¹ V/m² where it is small."]}, "run_times": {"this_property": ["r²SCAN single point with electric field gradients, 2 runs (10 atoms): 15 s (968 k-points) and 21 s (1,944 k-points) on 16 vCPUs (AMD EPYC).", "r²SCAN single point (10 atoms, 432 k-points): 30 s on 4 vCPUs (AMD EPYC).", "Together these used 12 vCPU-minutes."]}}